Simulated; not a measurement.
{"formula": "BaV2(P2O7)2", "space_group": "C2/c", "property": "electronic permittivity and Born charges", "method": {"name": "HSE06 perturbation theory, with the ions held, on the structure from r²SCAN+U (U = 1 eV on V), in its magnetic order and averaged over that order's domains", "program": "dft", "known_error": "In our tests of HSE06 on 15 magnetic insulators, beside four in which it gave no value or didn't finish, the electronic permittivity was typically 6% from the measured one, and no crystal's mean error was much over 10%, except in two compounds of Eu, whose values were 20 and 51% too high."}, "notes": ["The indices and the reflectance, at normal incidence, hold well below the gap and above the vibrations, and the polarisability is by Clausius and Mossotti's relation. A single permittivity is a mean over directions, and the single index and the reflectance follow from the mean electronic permittivity. The principal indices are listed lowest first, and the birefringence is their spread.", "Tensors have x along a and y in the plane of a and b, and a Born tensor is that of the atom at its site's listed position, with a row for each direction of the field. An element's sites are numbered in the structure's order.", "The structure's stability wasn't tested in HSE06.", "The remaining notes are on the crystal's structure and ground state.", "A real form can lie above another if it is made at high pressure or temperature. DFT can also misrank two forms, as r²SCAN puts rutile above anatase, and hcp Co above bcc.", "In our tests on oxides, the gap in r²SCAN with a U missed measured ones by 0.5 eV on average, and was about as often too wide as too narrow.", "r²SCAN+U can choose the wrong magnetic order, or give one to a crystal that really has none."], "caution": "The crystal's structure or ground state is in some doubt; see the notes after the results.", "structure": {"cell": {"a": 10.663, "b": 10.467, "c": 9.731, "beta": 102.7}, "sites": [["Ba", "4c", 0.25, 0.25, 0], ["V", "4a", 0, 0, 0], ["V", "4e", 0, 0.4512, 0.25], ["P", "8f", 0.0603, 0.3107, 0.5568], ["P", "8f", 0.2192, 0.0436, 0.2999], ["O", "8f", 0.0232, 0.1741, 0.5819], ["O", "8f", 0.0328, 0.4006, 0.8915], ["O", "8f", 0.0669, 0.3342, 0.4054], ["O", "8f", 0.1294, 0.0831, 0.164], ["O", "8f", 0.153, 0.0085, 0.4175], ["O", "8f", 0.1828, 0.4407, 0.2098], ["O", "8f", 0.1999, 0.3264, 0.6561]], "relaxed_in": "r²SCAN+U (U = 1 eV on V)", "starting_structure": "a measured one from the Crystallography Open Database"}, "values": {"electronic_permittivity": 2.95, "refractive_index": 1.72, "principal_refractive_indices": [1.705, 1.708, 1.736], "birefringence": 0.031, "reflectance_below_the_gap": 0.07, "electronic_polarisability_Å3_per_formula_unit": 24.9, "electronic_permittivity_tensor": [[2.96, 0, -0.05], [0, 2.92, 0], [-0.05, 0, 2.96]], "born_charges_e": [{"site": "Ba", "mean": 2.73, "tensor": [[2.86, -0.05, 0.11], [-0.01, 2.91, -0.09], [-0.05, -0.08, 2.42]]}, {"site": "V1", "mean": 3.98, "tensor": [[4.33, 0.09, -0.1], [0.01, 4.19, -0.56], [-0.41, 0.25, 3.42]]}, {"site": "V2", "mean": 3.7, "tensor": [[3.29, 0, -0.55], [0, 3.37, 0], [-0.12, 0, 4.43]]}, {"site": "P1", "mean": 3.89, "tensor": [[3.5, 0.06, 0.19], [0.58, 4.12, -0.33], [-0.25, 0.43, 4.05]]}, {"site": "P2", "mean": 3.84, "tensor": [[4.28, 0.13, -0.24], [0.14, 3.16, -0.19], [0.21, -0.07, 4.09]]}, {"site": "O1", "mean": -1.95, "tensor": [[-1.33, -0.35, -0.05], [-0.38, -3.38, -0.13], [0.02, -0.27, -1.15]]}, {"site": "O2", "mean": -1.81, "tensor": [[-1.68, -0.32, 0.19], [-0.26, -2.0, 0.63], [0.33, 0.89, -1.74]]}, {"site": "O3", "mean": -1.85, "tensor": [[-1.01, -0.02, 0.12], [-0.08, -1.58, 0.99], [0.19, 0.77, -2.97]]}, {"site": "O4", "mean": -1.81, "tensor": [[-1.6, -0.12, -0.7], [-0.17, -1.2, 0.14], [-0.74, 0.17, -2.63]]}, {"site": "O5", "mean": -1.96, "tensor": [[-2.72, -0.23, 1.24], [-0.26, -1.23, 0.32], [1.02, 0.32, -1.93]]}, {"site": "O6", "mean": -1.72, "tensor": [[-2.55, -0.45, 0.29], [-0.36, -1.43, -0.07], [0.29, -0.02, -1.19]]}, {"site": "O7", "mean": -1.83, "tensor": [[-2.14, -0.73, -0.77], [-0.74, -1.69, -0.38], [-0.78, -0.49, -1.65]]}]}, "ground_state": {"method": "r²SCAN+U", "program": "dft", "energy_above_hull_meV_per_atom": 6, "magnetic_order": "ferrimagnetic"}, "notes_on_the_results": {"notes": ["The remaining notes are on the crystal's structure and ground state.", "The crystal lies 6 meV per atom above another structure of this formula, one from the Materials Project in space group P-1."]}, "run_times": {"this_property": ["HSE06 single point (42 atoms, 12 k-points, spin-polarised): 19 min on 16 vCPUs (AMD EPYC).", "HSE06 DFPT permittivity and Born charges with their ground state (42 atoms, 12 k-points, further k-points of its own for the field's response, spin-polarised): 38 min on 32 vCPUs (Intel Xeon).", "Together these used 26 vCPU-hours."]}}